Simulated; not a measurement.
{"formula": "InAsS3", "space_group": "Pnma", "property": "point defect", "of": {"defect": "interstitial H"}, "method": {"name": "r²SCAN+rVV10 supercell at one k-point, searched from several starting structures in PBEsol, corrected for its size, and set against HSE06's band edges", "program": "VASP 6.6.1, with our DFT code for the band edges and the permittivity, and pydefect 0.10.1 for the correction", "known_error": "Hydrogen's levels were 0.07 eV from measured ones on average in eight semiconductors; formation energies were 0.5 eV off for Schottky and Frenkel pairs, nearly all in halides, and a like calculation of neutral oxygen vacancies was 0.8 eV off."}, "notes": ["Charges from +1 to −1 were calculated, in a supercell of 60 atoms whose images lie 9.5 Å apart. There, at one mean-value k-point, away from Γ, VASP relaxed eleven defect structures with PBEsol, and then, with r²SCAN+rVV10, the best at each charge that the defect held. A relaxation stops, often at its first step in the second functional, once it is predicted to gain under 4 meV more in the first or 8 meV in the second, and that gain is counted. One that runs out of steps may have up to 50 meV left. The size correction (after Kumagai and Oba) uses a static permittivity of 12 to 30 by axis.", "Only its likeliest places were calculated, so a lower one may have been missed. Only the nearest neighbours are listed, so longer bonds may be left out.", "The remaining notes are on the crystal's structure and ground state.", "The gap in r²SCAN+rVV10 is typically 20 to 30% too narrow, by our tests."], "caution": "Some of these results are doubtful; see the notes after them.", "structure": {"cell": {"a": 9.501, "b": 3.68, "c": 13.216}, "sites": [["In", "4c", 0.1467, 0.25, 0.0414], ["As", "4c", 0.0479, 0.25, 0.634], ["S", "4c", 0.0011, 0.25, 0.8794], ["S", "4c", 0.1583, 0.25, 0.4807], ["S", "4c", 0.3162, 0.25, 0.2001]], "relaxed_in": "r²SCAN+rVV10", "starting_structure": "a guess, made by putting other elements into another crystal's structure, and relaxing or resizing it with learned potentials"}, "values": {"host_band_gap_eV": 1.66, "stable_charges": [1, -1], "further_charges_may_be_stable": true, "transition_levels": [{"charges": "+1/-1", "above_valence_band_eV": 1.54, "below_conduction_band_eV": 0.12}], "formation_energy_with_fermi_level_at_valence_band_top_eV": {"+1": -0.52, "-1": 2.56}, "formation_energy_with_fermi_level_in_mid_gap_eV": 0.31, "growth_for_these_energies": {"favours_the_defect": "most", "chemical_potentials_from_elements_at_0_K_eV": {"H": -0.71}, "in_equilibrium_with": ["H₂ gas at 1000 K and 1 bar"]}}, "ground_state": {"method": "r²SCAN+rVV10", "program": "our DFT code", "energy_above_hull_meV_per_atom": 43, "magnetic_order": "none"}, "notes_on_the_results": {"notes": ["Aligned by the mean electrostatic potential, HSE06's valence-band top lies 0.32 eV below r²SCAN+rVV10's, and its conduction-band bottom 0.24 eV above r²SCAN+rVV10's, whose gap is 1.10 eV with the supercell's settings. Unless it is said below, a deep level stays put while those edges move, so its depth changes by that edge's shift.", "The level (+1/−1) takes more than one electron at once, but there the charge 0 lies 0.10 eV higher by a hydrogen-like estimate, so near that a negative U isn't shown.", "At a charge of +1, it has 1 S at 1.34 Å, and one As atom has moved 1.0 Å away from it. At a charge of −1, it has 1 As at 1.54 Å, and one S atom has moved 0.8 Å away from it.", "H₂ is taken as no richer than at 1000 K and 1 bar, and all else is at 0 K. Steam and hydrogen's other gaseous compounds are counted only as solids at 0 K, so in a crystal that hydrogen reduces easily the true formation energy is higher. With the Fermi level less than 0.52 eV above the valence-band top its energy is below zero, so it would form until it had pushed the Fermi level back.", "The remaining notes are on the crystal's structure and ground state.", "An estimate puts this formula's other structure higher. It rests on a stored DFT result in our DFT code's r²SCAN, shifted by a fit to the scale of our DFT code's r²SCAN+rVV10. Only the shift depends on a structure that a learned potential relaxed."]}, "run_times": {"this_property": ["Our DFT code, r²SCAN single point, 2 runs (20 atoms): 17 s (20 k-points) and 25 s (84 k-points) on 4 vCPUs (AMD EPYC).", "Our DFT code, r²SCAN single point with band energies (20 atoms, 20 k-points, bands at 68 k-points): 10 s on 16 vCPUs (AMD EPYC).", "Our DFT code, r²SCAN single point with band energies, 3 runs (20 atoms, 20 k-points): from 14 s (bands at 7 k-points) to 28 s (bands at 18 k-points) on 4 vCPUs (AMD EPYC), summing to 58 s.", "Our DFT code, HSE06 single point with band energies (20 atoms, 32 k-points, bands at 3 k-points): 3.2 min on 32 vCPUs (Intel Xeon).", "Our DFT code, r²SCAN single point with band energies (20 atoms, 48 k-points, bands at 4 k-points): 23 s on 4 vCPUs (Intel Xeon).", "Our DFT code, r²SCAN DFPT Γ-point phonons, permittivity and Born charges with their ground state (20 atoms, 60 k-points, further k-points of its own for the field's response): 4.6 min on 16 vCPUs (Intel Xeon).", "pydefect, finite-size charge corrections, 11 runs: 2 to 4 s each on 4 vCPUs, summing to 31 s.", "Its runs, timed or not, include those on the perfect crystal, and any on an element, but not those behind its hull of competing phases."]}}